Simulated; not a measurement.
{"step": "Al(N(CH3)2)(Cp)* → Al(N(CH3)2)* + (Cp)*", "abbreviations": {"Cp": "cyclopentadienyl, C5H5"}, "face": "NiAl(110)", "about": "Part of a network of reactions for the thermal atomic layer deposition of NiAl on itself. The slab was cut from the crystal at rev-vdW-DF2's lattice (a = 2.881 Å), and is 6.2 Å thick, with its lowest 50% of atoms held and Al and Ni outermost. In rev-vdW-DF2 it had the lowest surface energy of 8 endings of 5 low-index faces that aren't polar, each in its smallest cell, at chemical potentials midway between those of the film's equilibria with its two neighbouring solids. In rev-vdW-DF2's tests of this slab with Cl, CO and an adatom, a finer k-mesh than the energies' moved an energy of adsorption by up to 0.02 eV (1.2%), a wider cell (where the site was the same) by 0.01 eV (1.1%), and more held layers by 0.04 eV (2.9%), where the percentages are of those energies' mean size.", "method": "Plane-wave PAW DFT in our DFT code. rev-vdW-DF2 made the structures and vibrations, from starts that learned potentials proposed, and r²SCAN+rVV10, optB88-vdW and RPBE are single points on those structures. optB88-vdW is close kin to rev-vdW-DF2, so their agreement shows little, and RPBE has no dispersion, so it binds large fragments too weakly. A star marks what is adsorbed. Each fragment is alone in its cell on a clean face, where a film that grows is crowded and rough. Energies are electronic, with no zero-point energy unless they say so. The slab is Al32Ni32, with its lowest 32 atoms held, in a cell of 0.94 nm² by 25 Å, with a dipole correction. Its k-mesh is 2×2 shifted for structures and 3×3 for energies, which are extrapolated from a Gaussian smearing of 0.2 eV. Each energy had a search for lower electronic states. rev-vdW-DF2's also tested for a magnet, and the other methods have spin only where it found one. Wavenumbers are with the slab held still, so by the reduced mass the stretch of a bond to one of its atoms is too low, by up to about half where that atom is much the lighter. Reactants and products are each at their lowest found, and apart, from runs that aren't among those timed here. Atoms count as bonded within 1.22 times the sum of their covalent radii plus 0.1 Å, and hollows of different stacking aren't told apart.", "search": "The learned potential PET-MAD began 32 scans, and refined the lowest, which it also tried at 24 other places. Another learned potential climbed from 32 copies of the lowest tops. DFT tried 3 of the lowest paths, and a lower one may exist. Moves between sites and conformers are taken to be faster than the step. One calculator jumped between all these structures, which is the likely cause of any warning on its trajectory's energy.", "known_errors": ["Against 15 barriers of small molecules on Ru, Rh, Ir and NiAl, derived from measurements (three are those of functionals that match molecular beams, one of them RPBE), the mean absolute error was 0.41 eV (46% of the mean size) in rev-vdW-DF2, 0.50 (55%) in r²SCAN+rVV10, 0.35 (39%) in optB88-vdW and 0.16 (18%) in RPBE. On average rev-vdW-DF2 put the 7 from the gas 0.56 eV (77%) too low, the 5 splittings on the surface 0.29 eV (31%) too low and the 3 recombinations 0.28 eV (22%) too high. In rev-vdW-DF2, 29 differences between them of over 0.2 eV (0.87 on average) were 58% off, and 86% had the right sign. So rev-vdW-DF2 missed our pass mark (0.2 eV and 25%, with differences under 50% off and 85% right in sign). RPBE met it. Trends between faces are barely tested. No measured case had a halogen, a precursor or a large ligand, or was on Mo or a silicide.", "In all 26 whole reactions that were checked against tabulated enthalpies (of metal halides, carbonyls and RuO₄), all four methods put the way from the gaseous precursor to the film too far uphill, by a mean 1.6 to 1.9 eV a molecule (47% to 57% of the mean size). Their spread doesn't show this error, and how it's shared among the steps is unknown.", "A random 162 steps were searched again on PET-MAD alone, about three times as hard and from another seed. In rev-vdW-DF2 its top was over 0.1 eV lower (about 14% of a typical barrier) in 24, and that much higher in 11. Only 10 of the lower ones were converged saddles that lead to the products, and those were at most 0.5 eV lower.", "As a test of the program alone, VASP made r²SCAN+rVV10 single points on the same structures for 1099 steps of smaller fragments without spin. Its barriers differed from our DFT code's by a mean 0.004 eV (0.6% of their mean size), and by at most 0.03."], "outcome": "In DFT a rough band between a minimum of the reactants and one of the products showed no saddle above both, so the top is the highest minimum on it.", "top_above_the_reactants_eV": {"rev-vdW-DF2": 0.96, "r²SCAN+rVV10": 0.93, "optB88-vdW": 1.05, "RPBE": 0.93, "range": "0.12 eV, 12% of their mean size (0.12 eV without RPBE)"}, "reaction_energy_eV": {"rev-vdW-DF2": 0.57, "r²SCAN+rVV10": 0.4, "optB88-vdW": 0.78, "RPBE": 0.55, "range": "0.38 eV, 66% of their mean size (0.38 eV without RPBE)", "signs": "agree"}, "rates": {"about": "By transition-state theory, at kT/h over the highest in free energy of the top and the two sides, with no tunnelling, diffusion or count of equivalent paths. Where two fragments meet, a constant is per site, and is to be multiplied by both coverages. The adsorbate's atoms vibrate harmonically on a rigid slab, with imaginary modes and those under 50 cm⁻¹ raised to that, which understates the entropy of what is loosely bound.", "°C": [200, 300, 400], "forward": {"rev-vdW-DF2_zero_point_change_to_the_top_eV": -0.07, "rev-vdW-DF2_prefactor_over_the_top_at_300_°C_per_s": "1.3e+14", "log10_rate_constant_per_s": {"rev-vdW-DF2": [4.5, 6.3, 7.6], "r²SCAN+rVV10": [4.8, 6.6, 7.8], "optB88-vdW": [3.5, 5.5, 6.9], "RPBE": [4.8, 6.5, 7.7], "range": [1.3, 1.1, 0.9], "range_without_RPBE": [1.3, 1.1, 0.9]}}, "backward": {"rev-vdW-DF2_zero_point_change_to_the_top_eV": -0.01, "rev-vdW-DF2_prefactor_over_the_top_at_300_°C_per_s": "5.4e+13", "log10_rate_constant_per_s": {"rev-vdW-DF2": [9.6, 10.4, 11.0], "r²SCAN+rVV10": [8.1, 9.2, 9.9], "optB88-vdW": [10.9, 11.4, 11.9], "RPBE": [9.7, 10.5, 11.0], "range": [2.8, 2.2, 2.0], "range_without_RPBE": [2.8, 2.2, 2.0]}}}, "in_rev-vdW-DF2": {"apart": {"Al(N(CH3)2)(Cp)*": "Al to 2 Al and 2 Ni; N to 1 Al", "Al(N(CH3)2)*": "Al to 2 Al and 2 Ni", "(Cp)*": "C to 1 Ni (×2); C to 1 Al; C to 1 Al and 1 Ni (×2)"}, "along_the_path": {"before": {"eV_against_the_top_on_the_structures_mesh": -0.96, "parting_Al1–C13_Å": 2.15, "bonded": "Al to 2 Al and 2 Ni; N to 1 Al"}, "top": {"eV_against_the_top_on_the_structures_mesh": 0.0, "parting_Al1–C13_Å": 3.2, "bonded": "Al to 2 Al and 2 Ni; C to 1 Al (×2); C to 1 Ni"}, "after": {"eV_against_the_top_on_the_structures_mesh": 0.0, "parting_Al1–C13_Å": 3.2, "bonded": "Al to 2 Al and 2 Ni; C to 1 Al (×2); C to 1 Ni"}}, "at_the_top": {"bonds_to_the_slab_Å": {"Al1–Ni(s)": [2.33, 2.37], "Al1–Al(s)": [2.73, 2.86], "C11–Al(s)": [2.47], "C17–Ni(s)": [2.19], "C19–Al(s)": [2.5]}, "own_bonds_Å": {"Al1–N6": 1.79, "C2–N6": 1.45, "N6–C7": 1.45, "C11–C13": 1.42, "C13–C15": 1.4, "C15–C17": 1.43, "C11–C19": 1.43, "C17–C19": 1.46}, "bader_charge_e": 0.29, "bader_charges_e": {"Al1": 1.59, "C2": 0.35, "N6": -1.41, "C7": 0.35, "C11": -0.21, "C13": -0.08, "C15": -0.07, "C17": -0.14, "C19": -0.25}, "work_function_eV": {"clean": 4.89, "with_it": 3.99}, "d_band_centre_of_the_bonded_atoms_when_clean_eV": -1.53, "largest_move_of_a_slab_atom_Å": 0.16, "wavenumbers_cm-1": "41 48 60 69 82 113 118 131 139 151 166 209 210 235 247 280 375 554 580 638 706 734 760 781 809 826 870 954 970 992 1036 1048 1053 1073 1088 1119 1156 1215 1256 1299 1327 1387 1396 1418 1419 1420 1428 1446 1466 2855 2861 2861 2888 2898 2974 2978 3046 3111 3117 3134", "structure_Å": "Al1 0.00 0.00 1.74; C2 1.46 0.08 4.20; H3 2.21 -0.68 4.51; H4 1.07 0.55 5.13; H5 2.00 0.86 3.63; N6 0.40 -0.51 3.41; C7 -0.30 -1.58 4.10; H8 0.40 -2.39 4.40; H9 -1.07 -2.02 3.45; H10 -0.79 -1.22 5.02; C11 -0.13 3.94 2.54; H12 0.92 4.19 2.67; C13 -0.81 2.80 3.05; H14 -0.33 1.98 3.59; C15 -2.17 2.92 2.78; H16 -2.95 2.21 3.06; C17 -2.41 4.15 2.10; H18 -3.33 4.72 2.24; C19 -1.12 4.81 1.97; H20 -1.00 5.91 1.90; Al(s) 1.69 -1.09 -0.10; Al(s) -1.81 1.33 -0.03; Ni(s) -0.92 -1.01 -0.15; Ni(s) 0.75 1.26 -0.12; Al(s) 0.02 3.61 0.09; Ni(s) -2.59 3.73 -0.04"}}, "notes": ["Another path has a saddle in rev-vdW-DF2, at +0.14 eV from this top."], "run_times": ["a search for a fragment's poses with the learned potential PET-MAD (84 atoms): 769 s on 16 vCPUs (AMD EPYC).", "a search for a step's saddles with the learned potential PET-MAD (84 atoms): 2,093 s on 16 vCPUs (AMD EPYC).", "rev-vdW-DF2 search for a saddle and its ends in our DFT code, with the learned potential PET-MAD choosing the steps, 2 runs (84 atoms): 158 to 2,172 s each on 16 vCPUs (AMD EPYC).", "rev-vdW-DF2 relaxation of a slab in our DFT code (64 atoms): 23 s on 16 vCPUs (AMD EPYC).", "rev-vdW-DF2 single point on a slab in our DFT code, with a search for lower electronic states, 3 runs (64 to 84 atoms): 12 to 320 s each on 16 vCPUs (AMD EPYC).", "r²SCAN+rVV10 single point on a slab in our DFT code, with a search for lower electronic states, 2 runs (64 to 84 atoms): 68 to 136 s each on 16 vCPUs (AMD EPYC).", "optB88-vdW single point on a slab in our DFT code, with a search for lower electronic states, 2 runs (64 to 84 atoms): 25 to 45 s each on 16 vCPUs (AMD EPYC).", "RPBE single point on a slab in our DFT code, with a search for lower electronic states, 2 runs (64 to 84 atoms): 17 to 31 s each on 16 vCPUs (AMD EPYC).", "searches for saddles and their ends with a learned potential, and not DFT (84 atoms): 12 s on one shared H100.", "rev-vdW-DF2 force constants of an adsorbate by finite differences in our DFT code, 4 runs (84 atoms): 414 to 497 s each on 16 vCPUs (AMD EPYC)."]}